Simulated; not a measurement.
{"formula": "Rb2MnInBr6", "space_group": "Fm-3m", "property": "Bader charges", "method": {"name": "r²SCAN+U+rVV10 (U = 1.7 eV on Mn), with Bader's analysis of the density", "program": "our DFT code", "known_error": "In our tests on over 100 crystals, our DFT code's and VASP's mean charges of an element differed by 0.01 e in the median, and by about 0.3 e at most, in perchlorates, where our DFT code's match a calculation with all the electrons."}, "notes": ["Sites are numbered by element in the order of the structure's list, and are given only where an element's atoms differ by 0.05 e or more.", "A range is over the atoms of one site, which the magnetic order or its distortion makes unlike.", "A Bader charge is not an oxidation state: in a salt it's usually smaller, and in an alloy it also counts how the atoms share the space.", "Our own script averages the atoms' charges, and gives any maximum of the density on a bond between two like atoms of a non-metal or metalloid to those atoms.", "Electrons between the atoms, as in an electride, count as an atom's unless the density has a maximum there.", "The remaining notes are on the crystal's structure and ground state.", "r²SCAN+U+rVV10 can choose the wrong magnetic order, or give one to a crystal that really has none."], "caution": "The crystal's structure or ground state is in some doubt; see the notes after the results.", "structure": {"cell": {"a": 10.948}, "sites": [["Rb", "8c", 0.25, 0.25, 0.25], ["Mn", "4a", 0, 0, 0], ["In", "4b", 0.5, 0.5, 0.5], ["Br", "24e", 0.2422, 0, 0]], "relaxed_in": "r²SCAN+U+rVV10 (U = 1.7 eV on Mn)", "starting_structure": "a calculated one from the Open Quantum Materials Database"}, "values": {"mean_charges_e": {"Rb": 0.89, "Mn": 1.32, "In": 1.14, "Br": -0.71}, "charges_of_unlike_sites_e": {"In": {"from": 0.99, "to": 1.29}}, "mean_basin_volumes_Å3": {"Rb": 31.6, "Mn": 12.0, "In": 19.3, "Br": 38.9}}, "ground_state": {"method": "r²SCAN+U+rVV10", "program": "our DFT code", "energy_above_hull_meV_per_atom": 73, "magnetic_order": "antiferromagnetic"}, "notes_on_the_results": {"notes": ["The remaining notes are on the crystal's structure and ground state.", "In its magnetic order, a distortion strains the crystal by up to 0.4% and shifts atoms by up to 0.09 Å, which is averaged out in the structure that is given.", "The crystal comes out as a metal with its U, which suits insulators: a U favours moments, and an order of charges or orbitals that would open a gap can be missed."]}, "run_times": {"this_property": ["Our DFT code, r²SCAN+U+rVV10 single point with Bader charges (40 atoms, 128 k-points, spin-polarised): 2.8 min on 16 vCPUs (Intel Xeon)."]}}